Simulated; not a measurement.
{"formula": "Rb2CO3", "space_group": "P2_1/c", "property": "electronic permittivity and Born charges", "method": {"name": "HSE06 perturbation theory, with the ions held, on the structure from r²SCAN", "program": "dft", "known_error": "In our tests of HSE06 on 19 crystals without moments, the electronic permittivity was typically 2% from the measured one, and at worst 35% too low."}, "notes": ["The indices and the reflectance, at normal incidence, hold well below the gap and above the vibrations, and the polarisability is by Clausius and Mossotti's relation. A single permittivity is a mean over directions, and the single index and the reflectance follow from the mean electronic permittivity. The principal indices are listed lowest first, and the birefringence is their spread.", "Tensors have x along a and y in the plane of a and b, and a Born tensor is that of the atom at its site's listed position, with a row for each direction of the field. An element's sites are numbered in the structure's order.", "The structure's stability wasn't tested in HSE06.", "The remaining notes are on the crystal's structure and ground state.", "The gap in r²SCAN is typically 20 to 30% too narrow, by our tests."], "values": {"electronic_permittivity": 2.29, "refractive_index": 1.51, "principal_refractive_indices": [1.451, 1.539, 1.55], "birefringence": 0.099, "reflectance_below_the_gap": 0.042, "electronic_polarisability_Å3_per_formula_unit": 7.75, "electronic_permittivity_tensor": [[2.37, 0, -0.09], [0, 2.37, 0], [-0.09, 0, 2.14]], "born_charges_e": [{"site": "Rb1", "mean": 1.3, "tensor": [[1.3, 0.06, -0.04], [0.06, 1.29, 0.03], [-0.07, 0.04, 1.31]]}, {"site": "Rb2", "mean": 1.2, "tensor": [[1.26, 0, 0.01], [0.01, 1.24, -0.03], [0.03, -0.08, 1.11]]}, {"site": "C", "mean": 2.07, "tensor": [[2.76, 0.25, -0.91], [0.25, 2.76, 0.8], [-0.84, 0.7, 0.69]]}, {"site": "O1", "mean": -1.52, "tensor": [[-2.05, 0.42, 0.6], [0.42, -1.37, -0.36], [0.55, -0.3, -1.13]]}, {"site": "O2", "mean": -1.53, "tensor": [[-1.18, 0.02, 0.11], [0.05, -2.37, 0.45], [0.1, 0.38, -1.04]]}, {"site": "O3", "mean": -1.52, "tensor": [[-2.09, -0.62, 0.22], [-0.6, -1.54, -0.05], [0.23, -0.01, -0.93]]}]}, "structure": {"cell": {"a": 5.866, "b": 10.044, "c": 7.399, "beta": 98.32}, "sites": [["Rb", "4e", 0.2371, 0.2258, 0.474], ["Rb", "4e", 0.2596, 0.5824, 0.3102], ["C", "4e", 0.2521, 0.5823, 0.7401], ["O", "4e", 0.089, 0.6332, 0.8177], ["O", "4e", 0.2379, 0.0397, 0.1826], ["O", "4e", 0.4301, 0.6528, 0.7164]], "relaxed_in": "r²SCAN", "starting_structure": "a measured one from the Crystallography Open Database"}, "ground_state": {"method": "r²SCAN", "program": "dft", "energy_above_hull_meV_per_atom": 0, "magnetic_order": "none"}, "run_times": {"this_property": ["HSE06 single point (24 atoms, 6 k-points): 16 s on 16 vCPUs (AMD EPYC).", "HSE06 DFPT permittivity and Born charges with their ground state (24 atoms, 6 k-points, further k-points of its own for the field's response): 68 s on 16 vCPUs (AMD EPYC).", "Together these used 22 vCPU-minutes."]}}